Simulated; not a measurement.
{"formula": "Ba2IrO4", "space_group": "I4/mmm", "property": "dilute substitutional solute", "of": {"solute": "B", "on_the_site_of": "O"}, "method": {"name": "r²SCAN supercell, relaxed in a fixed cell and corrected for its strain", "program": "dft", "known_error": "In pure non-magnetic metals, plain r²SCAN missed 22 measured heats of solution by 0.13 eV on average and up to 0.5, 32 changes of volume by 0.6 Å³ and up to 3.8, with transition metals' the worst, and 18 bindings with a vacancy by 0.07 eV and up to 0.2, and all three heats at saturation were 0.3 to 0.7 eV too high; no compound was checked; no magnet was checked in this functional."}, "notes": ["An element's sites are numbered in the order in which the structure lists them.", "The values leave out spin–orbit coupling.", "The remaining notes are on the crystal's structure and ground state.", "Without a U, r²SCAN can turn an insulating oxide or halide with moments into a metal.", "The magnetic orders were compared without spin–orbit coupling, which is strong on Ir, and can change which is lowest.", "r²SCAN can give a metal moments that are too large, or that the real one lacks, and can choose the wrong order."], "caution": "The crystal's structure or ground state is in some doubt; see the notes after the results.", "structure": {"cell": {"a": 4.011, "c": 13.372}, "sites": [["Ba", "4e", 0, 0, 0.3546], ["Ir", "2a", 0, 0, 0], ["O", "4c", 0, 0.5, 0], ["O", "4e", 0, 0, 0.1544]], "relaxed_in": "r²SCAN", "starting_structure": "a calculated one from the Materials Project"}, "values": {"replaces": "O", "site": ["O", "4c", 0, 0.5, 0], "heat_of_solution_from_its_element_eV": 0.06, "chemical_potential_of_the_replaced_atom_for_that_heat_from_its_element_eV": -1.77, "heat_of_solution_at_saturation_eV": 5.47, "change_of_volume_Å3_per_solute_atom": 8.7}, "ground_state": {"method": "r²SCAN", "program": "dft", "energy_above_hull_meV_per_atom": 14, "magnetic_order": "ferromagnetic", "kind_of_order_is_decided_in_this_method": false}, "notes_on_the_results": {"notes": ["One atom of B took the place of one of O in a ferromagnetic supercell of 63 atoms that repeats every 10.8 Å, and the atoms were relaxed in the fixed cell. Each of two unlike sites was calculated.", "Its heat of solution on O1 is 0.06 eV, counted from α-rhombohedral B (space group R-3m). That is for the growth of the host that favours the solute most, with a chemical potential, counted from the element at 0 K, of −1.77 eV for O, in equilibrium with elemental Ir, solid Ba₅Ir₂O₉ (structure by analogy) and solid Ba₄Ir₃O₁₀ from the Materials Project. The heat would be 3.61 eV on O2. At saturation the heat on O1 is 5.47 eV, with chemical potentials, counted from the elements at 0 K, of −5.41 eV for B and −1.77 eV for O, in equilibrium with elemental Ir, solid Ba₅Ir₂O₉ (structure by analogy), solid Ba₄Ir₃O₁₀ from the Materials Project and solid Ba₃(BO₃)₂ from our own calculations. That heat depends on how stable solid Ba₅Ir₂O₉ and solid Ba₃(BO₃)₂ really are, for which only a predicted structure was used. The higher the heat at saturation, the less dissolves there. The other elements' sites weren't calculated, and may be cheaper.", "With the B on O1, relaxing moves the nearest atoms: 2 Ir by 0.16 Å inwards. The B stays on the site, and as nearest neighbours has 2 Ir at 1.84 Å. By the cell's stress and the host's bulk modulus, each atom of B would swell the crystal by 8.7 Å³, or 56% of a mean atom's volume. For the fixed cell's strain, 0.02 eV has been taken off its energy there. The B has next to no moment. It changes the crystal's net moment by +0.40 μB.", "On O2 the B would change the volume by +10.5 Å³, and has 1 Ir at 1.79 Å.", "No site between the atoms was calculated. Each cell was relaxed again after the B had been pushed 0.3 Å off its place, so that no symmetry could hold it. That gained no more than 0.02 eV. A lower form may still have been missed. Zero-point motion and the entropy of vibrations are left out.", "The remaining notes are on the crystal's structure and ground state.", "The magnetic order is undecided, since the lowest states are too close to rank with confidence.", "Spin–orbit coupling takes the ground state's largest spin moment from 0.41 to 0.21 μB."]}, "run_times": {"this_property": ["Choice of a supercell: 3 s on 16 vCPUs (AMD EPYC).", "r²SCAN single point (7 atoms, 1,728 k-points, spin-polarised): 45 s on 4 vCPUs (AMD EPYC).", "r²SCAN single point, 4 runs (spin-polarised): from 12 s (7 atoms, 1,728 k-points) to 3.2 min (63 atoms, 192 k-points) on 16 vCPUs (AMD EPYC), summing to 6.7 min.", "r²SCAN relaxation in a fixed cell, 6 runs (63 atoms, 16 k-points, spin-polarised): from 44 s to 2.1 min (both of those: 6 steps) on 16 vCPUs (AMD EPYC), summing to 8.1 min.", "Together these used 4.0 vCPU-hours.", "Its runs, timed or not, include those on the perfect crystal, but not any shared ones behind its elements' energies and its competing phases."]}}